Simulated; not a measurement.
{"formula": "TlPb2InCl8", "space_group": "P2/m", "property": "band gap", "method": {"name": "HSE06, without phonons or spin–orbit coupling, but for the values that name the coupling", "program": "dft", "known_error": "In our tests on ten halides of Tl or Pb, HSE06 without spin–orbit coupling missed the measured gap by 0.3 eV on average, either way."}, "notes": ["HSE06's band edges were sought on its k-mesh, at points where the ground state's bands lie at or near their edges, and where its own levels pointed to a narrower gap. So a place that symmetry doesn't fix is usually taken from those bands, and is only rough.", "The change that spin–orbit coupling makes to the gap is from HSE06 made self-consistent with it.", "If this is a halide perovskite, its gap with the coupling is far too narrow: in our tests by 0.5 eV with germanium, and in static cubic cells by 1.1 to 2.1 with tin and 1.5 with lead.", "Coordinates of k are in the reciprocal axes of the conventional cell."], "values": {"band_gap_eV": 3.2, "gap_type": "indirect", "valence_top_at": "near k = (0.2, 0.5, −0.15)", "conduction_bottom_at": "near k = (0.28, 0.5, 0.3)", "least_direct_gap_eV": 3.41, "least_direct_gap_at": "near k = (0.23, 0.5, 0.3)", "band_gap_with_spin_orbit_eV": 3.03, "least_direct_gap_with_spin_orbit_eV": 3.24}, "structure": {"cell": {"a": 6.384, "b": 8.732, "c": 6.544, "beta": 90.53}, "sites": [["Tl", "1a", 0, 0, 0], ["Pb", "2l", 0.5, 0.2545, 0.5], ["In", "1b", 0, 0.5, 0], ["Cl", "2m", 0.2575, 0, 0.6085], ["Cl", "2n", 0.2168, 0.5, 0.6727], ["Cl", "4o", 0.241, 0.2946, 0.1377]], "relaxed_in": "r²SCAN+rVV10", "starting_structure": "a calculated one from the Alexandria database"}, "ground_state": {"method": "r²SCAN+rVV10", "program": "dft", "energy_above_hull_meV_per_atom": 82, "band_gap_eV": 2.65, "band_gap_with_spin_orbit_eV": 2.49, "magnetic_order": "none"}, "run_times": {"this_property": ["HSE06 single point with band energies, 2 runs (12 atoms): 16 s (12 k-points, bands at 5 k-points) and 35 s (36 k-points, bands at 9 k-points) on 16 vCPUs (Intel Xeon).", "HSE06+SOC single point with band energies (12 atoms, 12 k-points, bands at 5 k-points): 1.8 min on 16 vCPUs (Intel Xeon).", "Together these used 42 vCPU-minutes."]}}